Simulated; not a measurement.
{"formula": "Mg17CuAl11", "space_group": "Cm", "property": "electric field gradients and quadrupole couplings", "method": {"name": "r²SCAN", "program": "dft", "known_error": "In our tests on 74 crystals, 83 quadrupole couplings of various elements lay typically 10% from the measured ones, and within 25% four times in five, though small ones can be far off."}, "caution": "Some of these results are doubtful; see the notes after them.", "structure": {"cell": {"a": 10.402, "b": 14.722, "c": 9.001, "beta": 125.31}, "sites": [["Mg", "2a", 0, 0, 0], ["Mg", "2a", 0.0003, 0, 0.6505], ["Mg", "2a", 0.3163, 0, 0.7077], ["Mg", "2a", 0.3509, 0, 0.343], ["Mg", "2a", 0.6117, 0, 0.2806], ["Mg", "4b", 0.0175, 0.3014, 0.3128], ["Mg", "4b", 0.0439, 0.3588, 0.997], ["Mg", "4b", 0.1993, 0.1988, 0.6809], ["Mg", "4b", 0.3289, 0.3296, 0.0003], ["Mg", "4b", 0.3423, 0.3451, 0.3879], ["Mg", "4b", 0.443, 0.158, 0.5978], ["Cu", "2a", 0.8217, 0, 0.177], ["Al", "2a", 0.6417, 0, 0.8333], ["Al", "4b", 0.0869, 0.0904, 0.3583], ["Al", "4b", 0.1848, 0.1827, 0.184], ["Al", "4b", 0.2252, 0.4083, 0.6313], ["Al", "4b", 0.2767, 0.0903, 0.9965], ["Al", "4b", 0.4976, 0.3176, 0.8112]], "relaxed_in": "r²SCAN", "starting_structure": "a calculated one from the Alexandria database"}, "values": {"sites": null}, "ground_state": {"method": "r²SCAN", "program": "dft", "energy_above_hull_meV_per_atom": 13, "magnetic_order": "none"}, "notes_on_the_results": {"notes": ["The gradients are for atoms at rest. Vzz is the tensor's principal value of largest size, in 10²¹ V/m², and η its asymmetry. C_Q is the size of eQVzz/h, for ⁶³Cu, which has spin 3/2 and Q = −220 mb (Stone, IAEA, INDC(NDS)-0833, 2021). A site's number counts its element's sites in the structure's order. None is given as a value, since a gradient at Cu didn't settle.", "The gradient at Cu didn't settle, since its Vzz of about −0.71 changes by 0.22 on a coarser mesh of k-points.", "Vzz at other sites: Mg1 −0.17, Mg2 +0.24, Mg3 −0.51, Mg4 +0.20, Mg5 −0.62 (with η = 0.91, so of unsure sign), Mg6 +0.43 (with η = 0.87, so of unsure sign), Mg7 +0.39, Mg8 −0.44, Mg9 +0.33, Mg10 +0.49 (with η = 0.94, so of unsure sign), Mg11 +0.42, Al1 −0.81, Al2 −0.42, Al3 −0.45, Al4 −0.26 (with η = 0.83, so of unsure sign), Al5 +0.28 (with η = 0.86, so of unsure sign), Al6 +0.28 (with η = 0.85, so of unsure sign).", "At another element's site that isn't called unsure, a coarser mesh of k-points may change the gradient by up to a quarter, or by 0.04 × 10²¹ V/m² where it is small."]}, "run_times": {"this_property": ["r²SCAN single point with electric field gradients, 2 runs (29 atoms): 32 s (105 k-points) and 43 s (192 k-points) on 16 vCPUs (AMD EPYC)."]}}